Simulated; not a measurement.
{"formula": "Ge5TeSe4", "space_group": "C2/m", "property": "Seebeck coefficient against doping and temperature", "of": {"carriers": "electrons"}, "method": {"name": "Boltzmann equation at a constant relaxation time, on r²SCAN's bands with spin–orbit coupling", "program": "The DFT code and BoltzTraP2 26.3.1", "known_error": "In our tests on six undoped semimetals at 300 K, it had the wrong sign in four, and missed the measured coefficients by 9 to 177 μV/K. In later tests with the DFT code on ScAs and WSi₂, whose bands overlap by over 1 eV, it had the right signs, and missed their small coefficients by up to 7 μV/K. In our tests on 18 doped crystals with gaps under 1 eV in r²SCAN, it missed 76 measured coefficients by 24 μV/K in the median, and nine in ten by under 100."}, "notes": ["BoltzTraP2 interpolated the bands from 621 k-points that symmetry leaves distinct, and misses further points near the edges by about 23 meV.", "The undoped values hang on the gap, and the coefficient above all on the assumption that electrons and holes have the same relaxation time. At 300 K they hold only for a perfect crystal, since a real one's defects can outnumber so few carriers.", "Each mass is that of one parabolic band with as many electrons and the same conductivity or Seebeck coefficient. Those are of the electrons alone, and count the undoped crystal's own among them.", "The values without an axis are for grains of all orientations side by side. In so low a symmetry the axes are the conductivity's principal ones, which are found anew at each doping and temperature.", "While one sign of carrier conducts, the coefficient depends on how the relaxation time changes with energy, and not on its length. The second set of values has scattering in proportion to the density of states, which in doped crystals missed measurements by more, nearly always falling short, and sometimes had the wrong sign.", "Doping only moves the Fermi level in the static crystal's bands, which is crude at 10²¹ per cm³. Phonon drag and polarons are left out, and whether the crystal can be so doped or so heated isn't calculated."], "caution": "Some of these results are doubtful; see the notes after them.", "structure": {"cell": {"a": 13.344, "b": 4.028, "c": 9.889, "beta": 119.41}, "sites": [["Ge", "2a", 0, 0, 0], ["Ge", "4i", 0.2057, 0, 0.8047], ["Ge", "4i", 0.4012, 0, 0.6166], ["Te", "2c", 0, 0, 0.5], ["Se", "4i", 0.2017, 0, 0.2914], ["Se", "4i", 0.406, 0, 0.1058]], "relaxed_in": "r²SCAN", "starting_structure": "a calculated one from the Alexandria database"}, "values": {"seebeck_coefficient_microvolt_per_K": null}, "ground_state": {"method": "r²SCAN", "program": "dft", "energy_above_hull_meV_per_atom": 104, "magnetic_order": "none"}, "notes_on_the_results": {"notes": ["The interpolation misses further points near the edges by about 23 meV, which is more than our check allows. So the figures are only a guide, and aren't counted as this crystal's values.", "The undoped crystal's own electrons and holes change the coefficient by 10 μV/K or more up to 10¹⁸ per cm³ at 300 K, up to 10¹⁹ at 600 K and up to 10²⁰ at 900 K, and the second set's often at heavier doping and lower temperature too. Those values, of which some even have their sign reversed, hang on the gap, and on giving electrons and holes the same relaxation time. r²SCAN usually makes a gap too narrow. HSE06 gives these bands a gap of 0.32 eV.", "The bands have a gap of 0.13 eV, against a gap of 0.18 eV without spin–orbit coupling. A narrow gap or an overlap can change much with the method, and these results with it.", "Within 0.3 eV of their bottom, the conduction bands have minima at the zone-boundary point k = (1, 0, −0.5) (one valley), at the zone-boundary point k = (0.5, 0.5, −0.5) (2 valleys, 0.02 eV higher), at the zone-boundary point k = (0, 0, 0.5) (one valley, 0.05 eV higher), at the zone-boundary point k = (0.5, 0.5, −0.5) (2 valleys, 0.22 eV higher) and further off at other points. Here k is in the reciprocal axes of the conventional cell. Valleys with a barrier of under 15 meV between them count as one.", "The highest power factor is sought among the dopings of 10¹⁷ to 10²¹ per cm³ that give the coefficient the carriers' own sign, and leave the Fermi level within 0.5 eV of the gap. At 300, 600 and 900 K it is still rising at one of those limits. At 300 K its coefficient is under 100 μV/K in size, so the carriers' own conduction of heat would leave a poor thermoelectric.", "The remaining notes are on the crystal's structure and ground state.", "In r²SCAN, a gap as narrow as this crystal's is often half the real one, or less."]}, "run_times": {"this_property": ["r²SCAN+SOC single point with band energies, 6 runs (10 atoms, 108 k-points): from 26 s (bands at 34 k-points) to 85 s (bands at 137 k-points) on 16 vCPUs (Intel Xeon), summing to 6.0 min.", "BoltzTraP2, band interpolation and Boltzmann transport (10 atoms, 9 bands, 621 irreducible k-points): 30 s on 4 vCPUs (AMD EPYC).", "BoltzTraP2, band interpolation and search for valleys (10 atoms, 9 bands, 621 irreducible k-points): 25 s on 4 vCPUs (AMD EPYC).", "Together these used 1.7 vCPU-hours."]}}